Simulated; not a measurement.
{"formula": "Y5Ru2Te2", "space_group": "Cmce", "property": "plasma frequency and Fermi velocity", "method": {"name": "r²SCAN+rVV10", "program": "The DFT code and BoltzTraP2 26.3.1", "known_error": "In our tests on 28 metals, its plasma frequencies missed the measured ones by 13% in the median and were mostly too high, most of all in the magnets Fe and FeSn, at 1.7 and 2.6 times the measured."}, "notes": ["BoltzTraP2 interpolated the bands from 538 irreducible k-points. The sums over the Fermi surface are at 300 K, without spin–orbit coupling. The plasma frequency is Drude's, unscreened. All electrons are taken to have one mean free path λ, which isn't calculated. Correlations that make electrons heavier are left out."], "caution": "The crystal's structure or ground state is in some doubt; see the notes after the results.", "structure": {"cell": {"a": 15.705, "b": 7.731, "c": 7.66}, "sites": [["Y", "4a", 0, 0, 0], ["Y", "16g", 0.1191, 0.1712, 0.3311], ["Ru", "8f", 0, 0.1213, 0.6165], ["Te", "8d", 0.2114, 0, 0]], "relaxed_in": "r²SCAN+rVV10", "starting_structure": "a calculated one from the Alexandria database"}, "values": {"plasma_frequency_eV": 2.03, "rms_fermi_velocity_1e5_m_per_s": 3.21, "resistivity_times_mean_free_path_1e-16_ohm_m2": 40.6, "lowest_plasma_frequency_eV": 0.9, "highest_plasma_frequency_eV": 2.49, "resistivity_times_mean_free_path_along_best_axis_1e-16_ohm_m2": 26.0, "resistivity_times_mean_free_path_along_worst_axis_1e-16_ohm_m2": 195}, "ground_state": {"method": "r²SCAN+rVV10", "program": "dft", "energy_above_hull_meV_per_atom": 20, "magnetic_order": "none"}, "notes_on_the_results": {"notes": ["The plasma frequency is 2.49 eV along c, 2.32 along b and 0.90 along a, with a root mean square of 2.03. On their own k-mesh, these sums have 0.39 states per eV and atom at the Fermi level.", "The resistivity times λ is 26.0 × 10⁻¹⁶ Ω m² along c, 32.9 along b and 195 along a, with a harmonic mean of 40.6.", "The remaining notes are on the crystal's structure and ground state.", "Learned potentials relaxed some other structures of this formula and put them higher, and DFT didn't calculate them, so one may still be lower."]}, "run_times": {"this_property": ["r²SCAN+rVV10 single point with band energies, 7 runs (18 atoms, 90 k-points): from 17 s (bands at 36 k-points) to 71 s (bands at 320 k-points) on 16 vCPUs, summing to 5.7 min.", "BoltzTraP2, band interpolation and Boltzmann transport, 4 runs (18 atoms): from 2 s (8 bands, 36 irreducible k-points) to 4 s (9 bands, 538 irreducible k-points) on 4 vCPUs (Intel Xeon), summing to 10 s.", "Together these used 92 vCPU-minutes."]}}